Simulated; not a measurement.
{"formula": "MoSe2Cl12", "space_group": "Fdd2", "property": "refractive index and optical absorption", "method": {"name": "r²SCAN+U+rVV10 by independent particles, moved to HSE06's gap, without excitons, local fields, phonons or spin–orbit coupling", "program": "dft", "known_error": "We have no test on magnets, and in our tests on 54 other crystals with direct gaps over 1.2 eV, it missed the refractive index measured below the gap by 3% on average."}, "notes": ["In a magnet one shift for all transitions is crude, and those within an ion's own shell, which colour many such crystals, are missing.", "The onsets share the error of HSE06's gap. In our one test on a magnet of a 4d or 5d metal HSE06's gap was about 2 eV wider than the measured one, and in 44 magnetic insulators of 3d metals it missed by 0.7 eV on average.", "Coordinates of k are in the reciprocal axes of the conventional cell.", "The remaining notes are on the crystal's structure and ground state.", "r²SCAN+U+rVV10 can choose the wrong magnetic order, or give one to a crystal that really has none."], "caution": "Some of these results are doubtful; see the notes after them.", "values": {"refractive_index_at_long_wavelengths": 2.25, "electronic_permittivity": 5.05, "refractive_index_at_589_nm": 2.46, "refractive_index_at_589_nm_by_polarisation": {"along a": 2.44, "along b": 2.4, "along c": 2.52}, "birefringence_at_long_wavelengths": 0.09, "birefringence_at_589_nm": 0.125, "abbe_number": null, "onset_of_direct_absorption_at_1_per_μm_eV": 2.39, "onset_above_band_gap_eV": 0.87, "onset_of_direct_absorption_at_10_per_μm_eV": 2.95, "direct_absorption_at_589_nm_per_μm": 0, "efficiency_of_an_ideal_solar_cell_0.5_μm_thick_by_direct_absorption_percent": 13.0}, "structure": {"cell": {"a": 11.507, "b": 12.526, "c": 21.282}, "sites": [["Mo", "8a", 0, 0, 0], ["Se", "16b", 0.0086, 0.2208, 0.5817], ["Cl", "16b", 0.1162, 0.1652, 0.5038], ["Cl", "16b", 0.1206, 0.1595, 0.6577], ["Cl", "16b", 0.1191, 0.1609, 0.9997], ["Cl", "16b", 0.1199, 0.4248, 0.5801], ["Cl", "16b", 0.12, 0.4059, 0.079], ["Cl", "16b", 0.1207, 0.4196, 0.4231]], "relaxed_in": "r²SCAN+U+rVV10 (U = 2.7 eV on Mo)", "starting_structure": "a measured one from the Crystallography Open Database"}, "ground_state": {"method": "r²SCAN+U+rVV10", "program": "dft", "energy_above_hull_meV_per_atom": 0, "magnetic_order": "ferromagnetic", "kind_of_order_is_decided_in_this_method": false}, "notes_on_the_results": {"notes": ["Every transition is moved up by 0.31 eV, which makes the least direct gap 1.53 eV, as in HSE06. That is also its band gap, to within 0.02 eV.", "The transition across r²SCAN+U+rVV10's least direct gap, at a point near k = (0.67, 0, 0), is forbidden or nearly so: its Kane energy 2|p|²/m is under 0.01 eV. The first transition at that point whose mean Kane energy is 1 eV or more lies 2.25 eV higher.", "Direct absorption that is under 1 per μm, but can still matter in a thick piece, begins at the least direct gap of 1.53 eV.", "Some polarisation reaches 1 per μm at 1.74 eV, but from 1.82 to 2.38 eV none does, and only at 2.41 eV do they all. By axis, it is first reached at 2.39 eV along a, 2.41 eV along b and 1.74 eV along c. In between, the strongest absorption falls back to 0.00 per μm, at 2.08 eV.", "Up to 9 eV, the mean ε₂, smoothed by 0.1 eV, has a peak of 6.9 at 4.2 eV.", "The mean index rises by 0.2128 from 656 to 486 nm, for an Abbe number of 6.9, which doesn't count, since the crystal absorbs at or near those wavelengths.", "Sunlight (AM1.5G) offers 28.3 mA/cm² above the band gap of 1.52 eV, of which a film 500 nm thick on a mirror, with no reflection at its front, absorbs 11.8. With only the radiative loss of a perfect absorber with that gap, a film's efficiency would be 13.0%.", "A weaker band lies below the main absorption, and the onset at 1 per μm may be either's.", "The remaining notes are on the crystal's structure and ground state.", "The magnetic order is undecided, since the lowest states are too close to rank with confidence.", "The gap in r²SCAN+U+rVV10 may be too narrow, but a U on Mo or W can also open a gap in a crystal that is really a metal."]}, "run_times": {"this_property": ["HSE06 single point with band energies (30 atoms, 9 k-points, bands at 6 k-points, spin-polarised): 1.8 min on 16 vCPUs (AMD EPYC).", "HSE06 single point with band energies (30 atoms, 9 k-points, bands at 6 k-points, spin-polarised): 2.5 min on 32 vCPUs (Intel Xeon).", "PBEsol+U single point, 2 runs (30 atoms, 9 k-points, spin-polarised): 13 to 66 s each on 4 vCPUs.", "PBEsol+U search for the lowest filling of the orbitals (30 atoms, 9 k-points, spin-polarised, light settings): 13 min on 4 vCPUs (Intel Xeon).", "r²SCAN+U+rVV10 single point with independent-particle optics (30 atoms, 72 k-points, 281 bands, k·p interpolation between the k-points, spin-polarised): 3.4 min on 16 vCPUs (AMD EPYC).", "r²SCAN+U+rVV10 single point with independent-particle optics (30 atoms, 72 k-points, 1 k-point for the optics, 55 empty bands, spin-polarised): 5.5 min on 16 vCPUs (Intel Xeon).", "Together these used 5.2 vCPU-hours."]}}